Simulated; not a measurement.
{"formula": "Ti3SiC2", "space_group": "P6_3/mmc", "property": "orbital make-up of the electronic states", "method": {"name": "r²SCAN, with Löwdin's projections of the states", "program": "our DFT code", "known_error": "In our tests on 61 crystals, our DFT code and VASP agreed within 0.05 eV on a centre and 1 point on a share nine times in ten, but another choice of orbitals often changes a share by 10 to 60% of itself, and typically moves a centre by 0.1 eV, or by 0.3 for an early metal's d and 0.7 for a metal's p."}, "notes": ["Our DFT code projects the states on free atoms' orbitals, made orthogonal by Löwdin's method, and our own script averages over energy, so counts and shares are approximate.", "A shell's centre is the mean energy of the middle 80% of its filled states, over all its element's atoms, and its marks are the means around their 10% and 90% points. Its count includes its share of the bonds, so a formally empty shell has one too.", "Energies are from the Fermi level, and states are counted down to −17 eV. A shell may have gaps between its marks, so its centre is a mean and needn't be a level. Weight in a distant band can pull a mark far out, and the centre too.", "Densities of states are of both spins, and are converged to about 5%, except beside narrow peaks and in dips. Those at the Fermi level are averaged over about 0.1 eV, so beside a steep edge they take in its tail.", "The rest of the states lies in shells that aren't named, such as most elements' outer s, or in no orbital, as between the atoms. Most metals' empty p shells aren't projected on, so their neighbours' counts and shares take in part of that weight."], "values": {"filled_shells": {"Ti 3d": {"electrons_per_atom": 2.8, "centre_eV": -2.93, "lower_mark_eV": null, "upper_mark_eV": -0.7}, "Si 3p": {"electrons_per_atom": 2.9, "centre_eV": -3.22, "lower_mark_eV": null, "upper_mark_eV": -1.4}, "C 2p": {"electrons_per_atom": 3.3, "centre_eV": -3.46, "lower_mark_eV": -5.1, "upper_mark_eV": -2.1}}, "states_at_the_fermi_level_per_eV_per_atom": 0.36, "mean_states_per_eV_per_atom_in_ranges_from_the_fermi_level": {"−1.5 to 0 eV": 0.24, "−0.3 to 0 eV": 0.3, "0 to 0.3 eV": 0.33, "0 to 1.5 eV": 0.46}, "shares_at_the_fermi_level_percent": {"Ti 3d": 83, "Si 3p": 7, "C 2p": 5, "the rest": 6}, "states_at_the_fermi_level_per_eV_per_atom_of_its_element": {"Ti 3d": 0.59, "Si 3p": 0.14, "C 2p": 0.049}}, "structure": {"cell": {"a": 3.067, "c": 17.68}, "sites": [["Ti", "2a", 0, 0, 0], ["Ti", "4f", "1/3", "2/3", 0.1349], ["Si", "2b", 0, 0, 0.25], ["C", "4f", "1/3", "2/3", 0.5725]], "relaxed_in": "r²SCAN", "starting_structure": "a measured one from the Crystallography Open Database"}, "ground_state": {"method": "r²SCAN", "program": "our DFT code", "energy_above_hull_meV_per_atom": 0, "magnetic_order": "none"}, "notes_on_the_results": {"notes": ["Part of Ti 3d lies far down, among the s bands, which pull its lower mark down to −7.6 eV, so that isn't given as a value.", "Part of Si 3p lies far down, among the s bands, which pull its lower mark down to −7.2 eV, so that isn't given as a value.", "Within 1.5 eV of the Fermi level the density of states, per eV and atom and averaged over about 0.1 eV, is highest (0.75) at +1.35 eV. Within 1.5 eV of the Fermi level it is lowest (0.17) at −0.60 eV."]}, "run_times": {"this_property": ["Our DFT code, r²SCAN single point with density of states (12 atoms, 507 k-points, 2,500-point k-mesh for the density of states): 13 s on 16 vCPUs (Intel Xeon)."]}}